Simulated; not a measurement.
{"film": "amorphous In–Zn oxide (In:Zn = 5:1)", "defect": "one added H", "series": "Added H atoms in amorphous In–Zn oxide (In:Zn = 5:1), from site to site", "method": "Plane-wave PAW DFT in our DFT code, at the one k-point (¼, ¼, ¼) and at the film's own fixed lattice. r²SCAN found the structures, with the middle of a smooth cutoff at 330 eV in the searches and then at 540 eV. HSE06, DD-PBE0 and HISS are single points at those structures, at 510 eV. DD-PBE0 has 1/ε∞ = 0.244 of exact exchange, by the film's calculated ε∞, and HISS is a double range-separated hybrid. An even number of electrons was relaxed without spin, and then tested for a lower magnetic state in r²SCAN, but in the hybrids only at saddles with a narrow gap. \"HSE06, relaxed\" is no single point, but has each structure converged again in HSE06. At each charge DFT relaxed starting structures about the site, and for a full shell that stayed there a learned potential proposed more. The lowest form at the site was taken, which needn't be the lowest in the cell. Where hops were searched, it then settled, step by step, into any lower minimum that it reaches with its electrons kept, either over less than 0.2 eV or, if that minimum is no hop away, by a way no higher than its lowest hop. Values are for the settled form unless they say otherwise. H was searched throughout one sphere, of radius 3.5 Å about an O, so its forms lie at different places. At +1 it's a hydroxyl. At −1 it was searched as H⁻ on metal, and separately as a hydroxyl beside two electrons that metals trap within 4.2 Å of the H, and a level takes the lower of those in each method unless it says otherwise. That second search mostly began by drawing two metals together as the O between them made way. It had no learned potential, hops or settling, so how fast its form arises is unknown, and charge 0 wasn't started from it. A hop moves an O or H by over 1.5 Å to another site, or changes what an H is bonded to. It keeps any trapped electrons at every minimum and saddle on its way, and in r²SCAN has a barrier back of at least 0.15 eV. Its barrier is r²SCAN's highest saddle over the start, with no zero-point energy or correction for images. Where it has several, those within 0.1 eV of that one were tested too, and some lower ones, as where its prefactor is large. Its rate adds the waiting time over any of them that lengthens the wait by a quarter or more in some method. An untested one may still be the slowest. A rate is along that one way, and counts no time in any minimum but the start. A hop's end may fall further. A single hop may be undone, so these aren't the activation energies of diffusion. Climbing-image nudged elastic bands (NEBs) ran towards the likeliest neighbouring minima. A saddle was sought at each hump, and any that converged was relaxed down both sides, until saddles, or NEBs with no hump, joined the two ends, or a few rounds had run. The lowest hops found are given, with each sort of end in turn. Rates are from harmonic transition-state theory with quantum modes and no thermal expansion, times Skodje and Truhlar's tunnelling factor for a parabolic barrier. A prefactor is one saddle's rate divided by exp(−barrier/kT), so it includes the zero-point energy, which the barrier leaves out. Every method's rate has r²SCAN's prefactor, in which any other mode within 15 cm⁻¹ of zero counts as 15. The modes are the whole cell's, at the lower cutoff. Structures and charges are r²SCAN's. In, Ga and Zn count as bonded to O within 2.65, 2.35 and 2.5 Å, and to H within 2.45, 2.2 and 2.25. A bond to O is broken or made if it passes that by 0.15 Å on both sides. Coordinates are in Å from the O, the vacant site, the H or the middle of two H.", "film's_making": "The film is modelled by 7 cubic, periodic and stoichiometric cells of 174 atoms, with no surface and no hydrogen of their own. A learned potential cooled each from a melt, at 30 K/ps from 1,900 to 700 K, at no pressure. Most compositions were cooled more slowly, but those like this one then tend to crystallise. 1 more of this film's cells was dropped for beginning to crystallise. r²SCAN relaxed the cells to zero pressure, though a cube keeps a shear stress of about 1 GPa, and aged them: it put a vacancy (neutral, and +2) or a proton at each O, or a hydride beside each metal atom, relaxed, undid that and relaxed again, and kept any form that was over 0.04 eV lower with no O–O or metal–metal bond. A wider search can still find lower ones. A sputtered or ALD film isn't made so, and its structure may differ.", "known_errors": "At 34 sites r²SCAN's search was repeated with twice the effort and another seed. Of their 50 lowest barriers, 37 stayed within 0.05 eV. The rest moved by a median of 24%, and three several-fold, mostly as the defect began in another form. At the full cutoff and with opposite finite differences, 12 hops' r²SCAN prefactors moved by 0.08 of a decade (root mean square; 20%), but the harmonic approximation itself wasn't tested. Converged again in cells eight times as large, in r²SCAN at the lower cutoff, 61 barriers moved by 0.10 eV (root mean square; 12% of their mean), and most where the defect rearranges the film widely. Nine more had saddles whose filled level lay over r²SCAN's conduction edge or within 0.3 eV of it, and at least four of those ionised. Even with their electrons kept at the defect, the nine fell by 25% on average (17% in HSE06 at those structures), and two by over 75%. At the same structures, 31 r²SCAN barriers differed in VASP by 0.05 eV (root mean square; 6%). Against the RPA at the same structures, 36 barriers of defects with H were on average 12% lower in r²SCAN, and 7 to 8% in HSE06 and DD-PBE0, while HISS's scattered by 12%. For 24 of bare vacancies, the root mean square difference was 5% in HSE06 and DD-PBE0, 10% in r²SCAN and 14% in HISS. ", "lab_check": "We found no measurement of single hops in a film, or of H⁻'s, so only H⁺'s long-range diffusion was tested. For H⁺ in crystalline In₂O₃, HSE06's diffusivity at 450 °C was 6 times the measured one, within our bar of 30 times, but its activation energy was 44% (0.21 eV) too high, which misses our bar of 25%. In amorphous InGaZnO₄, HSE06's diffusivity (a geometric mean of eight cells) was off from four measured ones by a factor of 12 (from the logarithms' root mean square), within the bar of 30, being about 12 times too low at 100 °C and 19 times too high at 400. Its activation energy was 54% (0.44 eV) over the slope through those four, which misses the bar of 25%, and the other methods' were 46 to 68% over. The search was widened after the first comparison, in which HSE06 had a factor of 14 and 61%. The four are from one study, by way of a later paper's figure, of films rich in H whose ratio we took to be 1:1:1, and don't lie on one line: deuterium's slope up to 200 °C is 0.89 eV, and H's from 300 °C is 1.29. In crystalline ZnO, where we set no bar as measured slopes disagree, HSE06's diffusivity at 300 °C was about 85 times two measured ones, which traps may lower. Models of films' anneals and transistors' drift that were built on like calculations have missed their tests against measurements.", "cell": {"atoms": "In60 Zn12 O102", "side_Å": 13.31, "film's_density_g/cm³": 6.63}, "site": "cell 2, site 81, an O that was chosen at random, apart from its cell's others", "charges": [{"charge": "+1", "start": {"hydrogen_is": "a hydroxyl", "hydrogen": [{"nearest_O_Å": 0.968, "next_O_Å": 2.59, "between_those_O_Å": 3.3, "nearest_O's_metals": "In at 2.26 Å (6 O), In at 2.28 Å (5 O), In at 2.32 Å (6 O)", "Bader_charge_e": 0.57}]}, "search": "33 relaxations at neighbouring places, 73 NEBs and 83 saddles", "hops": [{"hop": "the proton moves to another O", "saddles_on_the_way": 3, "H_moves_Å": [2.4], "film's_change": {"furthest_move": "In by 1.57 Å", "move_over_0.5_Å": "1 In and 2 O", "bonds_broken": "1 In–O", "bonds_made": "4 In–O"}, "saddle": {"its_unstable_mode_moves_most": "H", "hydrogen": [{"nearest_O_Å": 1.186, "next_O_Å": 1.24, "between_those_O_Å": 2.37, "nearest_O's_metals": "Zn at 1.92 Å (4 O), In at 2.08 Å (5 O), In at 2.36 Å (6 O)", "Bader_charge_e": 0.61}], "atoms_within_3.5_Å_of_the_moving_H_xyz": "H 0.00 0.00 0.00; O 0.67 0.98 -0.03; O -0.60 -0.94 0.53; In 0.66 -0.13 2.06; In -0.29 2.06 -1.52; O -2.05 1.69 -0.30; In -0.24 -2.67 -0.73; In -2.57 0.09 1.06; Zn 2.56 1.26 0.12; O 0.35 -1.39 -2.66; O -1.22 0.67 2.73; O 1.84 -2.79 -0.06; O 2.81 0.28 1.83; O -1.38 1.00 -2.98", "imaginary_wavenumber_cm⁻¹": 763}, "end": {"hydrogen_is": "a hydroxyl", "hydrogen": [{"nearest_O_Å": 0.975, "next_O_Å": 2.16, "between_those_O_Å": 3.08, "nearest_O's_metals": "Zn at 2.01 Å (4 O), In at 2.18 Å (5 O), In at 2.34 Å (6 O)", "Bader_charge_e": 0.58}]}, "end_over_the_start_eV": {"r²SCAN": 0.25, "HSE06": 0.37, "DD-PBE0": 0.36, "HISS": 0.47, "HSE06, relaxed": 0.35}, "barrier_eV": {"r²SCAN": 0.58, "HSE06": 0.81, "DD-PBE0": 0.8, "HISS": 1.04, "HSE06, relaxed": 0.8}, "barrier's_range_across_methods": {"eV": 0.46, "percent_of_their_mean": 57}, "zero-point_change_eV": -0.19, "other_saddles_that_slow_it": [{"over_r²SCAN's_highest_eV": {"r²SCAN": -0.05, "HSE06": -0.1, "DD-PBE0": -0.1, "HISS": -0.14}, "imaginary_wavenumber_cm⁻¹": 79, "zero-point_change_eV": -0.05, "prefactor_THz": {"100 °C": 26.0, "250 °C": 21.0, "400 °C": 19.0}}, {"over_r²SCAN's_highest_eV": {"r²SCAN": -0.06, "HSE06": -0.12, "DD-PBE0": -0.12, "HISS": -0.21}, "imaginary_wavenumber_cm⁻¹": 55, "zero-point_change_eV": -0.08, "prefactor_THz": {"100 °C": 66.0, "250 °C": 48.0, "400 °C": 40.0}}], "rates": {"100 °C": {"prefactor_THz": 3500.0, "log10_of_the_rate_per_second": {"r²SCAN": 6.0, "HSE06": 3.7, "DD-PBE0": 3.8, "HISS": 1.1, "HSE06, relaxed": 3.9}, "range_in_decades": 5.0, "H's_rate_over_D's": 1.1}, "250 °C": {"prefactor_THz": 1000.0, "log10_of_the_rate_per_second": {"r²SCAN": 8.0, "HSE06": 6.3, "DD-PBE0": 6.4, "HISS": 4.5, "HSE06, relaxed": 6.4}, "range_in_decades": 3.5, "H's_rate_over_D's": 1.1}, "400 °C": {"prefactor_THz": 520.0, "log10_of_the_rate_per_second": {"r²SCAN": 9.1, "HSE06": 7.8, "DD-PBE0": 7.8, "HISS": 6.4, "HSE06, relaxed": 7.9}, "range_in_decades": 2.7, "H's_rate_over_D's": 1.1}}, "notes": ["Its rates, and H's over D's (in r²SCAN), count the other saddles given too, while the barrier and the prefactor beside them are those of r²SCAN's highest alone. A height over it is from single points at both saddles, as the search left them, with spin tested only at a narrow gap. Relaxed HSE06 takes HSE06's."]}, {"hop": "the proton moves to another O", "saddles_on_the_way": 2, "H_moves_Å": [2.9], "film's_change": {"furthest_move": "In by 1.40 Å", "move_over_0.5_Å": "1 In and 1 O", "bonds_broken": "1 In–O", "bonds_made": "2 In–O and 1 Zn–O"}, "saddle": {"its_unstable_mode_moves_most": "H", "hydrogen": [{"nearest_O_Å": 1.157, "next_O_Å": 1.28, "between_those_O_Å": 2.41, "nearest_O's_metals": "In at 2.22 Å (5 O), In at 2.26 Å (5 O), In at 2.34 Å (6 O), In at 2.51 Å (6 O)", "Bader_charge_e": 0.59}], "atoms_within_3.5_Å_of_the_moving_H_xyz": "H 0.00 0.00 0.00; O 0.54 0.19 1.00; O -0.46 -0.61 -1.03; In 1.52 -1.34 -0.73; In -1.18 1.73 1.37; In -0.16 -1.54 2.20; In -2.57 -0.94 -0.28; In -0.19 0.48 -2.89; O -2.83 1.04 0.24; O 1.09 -2.70 0.86; O 1.93 0.03 -2.52; O -1.80 -2.38 1.06; O -0.66 3.09 -0.28; In 2.08 1.55 1.94; O 2.24 2.39 0.06; O -1.20 0.21 3.06", "imaginary_wavenumber_cm⁻¹": 667}, "end": {"hydrogen_is": "a hydroxyl", "hydrogen": [{"nearest_O_Å": 0.973, "next_O_Å": 2.1, "between_those_O_Å": 2.72, "nearest_O's_metals": "In at 2.21 Å (6 O), In at 2.27 Å (5 O), In at 2.42 Å (5 O)", "Bader_charge_e": 0.55}]}, "end_over_the_start_eV": {"r²SCAN": 0.41, "HSE06": 0.51, "DD-PBE0": 0.51, "HISS": 0.6, "HSE06, relaxed": 0.51}, "barrier_eV": {"r²SCAN": 0.8, "HSE06": 0.9, "DD-PBE0": 0.9, "HISS": 1.04, "HSE06, relaxed": 0.87}, "barrier's_range_across_methods": {"eV": 0.24, "percent_of_their_mean": 26}, "zero-point_change_eV": -0.16, "other_saddles_that_slow_it": [{"over_r²SCAN's_highest_eV": {"r²SCAN": -0.26, "HSE06": -0.19, "DD-PBE0": -0.2, "HISS": -0.14}, "imaginary_wavenumber_cm⁻¹": 79, "zero-point_change_eV": -0.05, "prefactor_THz": {"100 °C": 26.0, "250 °C": 21.0, "400 °C": 19.0}}], "rates": {"100 °C": {"prefactor_THz": 1100.0, "log10_of_the_rate_per_second": {"r²SCAN": 4.2, "HSE06": 2.8, "DD-PBE0": 2.8, "HISS": 0.8, "HSE06, relaxed": 3.2}, "range_in_decades": 3.4, "H's_rate_over_D's": 3.3}, "250 °C": {"prefactor_THz": 360.0, "log10_of_the_rate_per_second": {"r²SCAN": 6.8, "HSE06": 5.8, "DD-PBE0": 5.8, "HISS": 4.3, "HSE06, relaxed": 6.0}, "range_in_decades": 2.5, "H's_rate_over_D's": 2.5}, "400 °C": {"prefactor_THz": 200.0, "log10_of_the_rate_per_second": {"r²SCAN": 8.2, "HSE06": 7.4, "DD-PBE0": 7.4, "HISS": 6.2, "HSE06, relaxed": 7.6}, "range_in_decades": 2.0, "H's_rate_over_D's": 2.0}}, "notes": ["Its rates, and H's over D's (in r²SCAN), count the other saddle given too, while the barrier and the prefactor beside them are those of r²SCAN's highest alone. A height over it is from single points at both saddles, as the search left them, with spin tested only at a narrow gap. Relaxed HSE06 takes HSE06's."]}, {"hop": "the proton moves to another O", "saddles_on_the_way": 2, "H_moves_Å": [2.55], "film's_change": {"furthest_move": "In by 1.44 Å", "move_over_0.5_Å": "1 In and 1 O", "bonds_broken": "1 In–O and 1 Zn–O", "bonds_made": "3 In–O and 1 Zn–O"}, "saddle": {"its_unstable_mode_moves_most": "H", "hydrogen": [{"nearest_O_Å": 1.125, "next_O_Å": 1.4, "between_those_O_Å": 2.52, "nearest_O's_metals": "In at 2.13 Å (5 O), In at 2.13 Å (5 O), In at 2.47 Å (6 O)", "Bader_charge_e": 0.6}], "atoms_within_3.5_Å_of_the_moving_H_xyz": "H 0.00 0.00 0.00; O 0.70 0.55 0.69; O -0.77 -0.75 -0.90; In 2.31 -0.21 -0.49; In -2.47 0.24 0.06; O 1.32 0.54 -2.15; O -1.77 -0.31 1.93; O -1.54 1.93 -1.10; In 0.12 0.34 2.73; In -0.72 0.68 -2.73; O 1.95 -2.21 0.13; In -0.23 -2.99 -0.64; In -0.12 3.35 -0.30", "imaginary_wavenumber_cm⁻¹": 477}, "end": {"hydrogen_is": "a hydroxyl", "hydrogen": [{"nearest_O_Å": 0.976, "next_O_Å": 2.01, "between_those_O_Å": 2.98, "nearest_O's_metals": "In at 2.27 Å (5 O), In at 2.39 Å (6 O), In at 2.43 Å (6 O)", "Bader_charge_e": 0.57}]}, "end_over_the_start_eV": {"r²SCAN": 0.18, "HSE06": 0.29, "DD-PBE0": 0.28, "HISS": 0.39, "HSE06, relaxed": 0.28}, "barrier_eV": {"r²SCAN": 0.81, "HSE06": 0.97, "DD-PBE0": 0.96, "HISS": 1.17, "HSE06, relaxed": 0.97}, "barrier's_range_across_methods": {"eV": 0.36, "percent_of_their_mean": 37}, "zero-point_change_eV": -0.16, "rates": {"100 °C": {"prefactor_THz": 2000.0, "log10_of_the_rate_per_second": {"r²SCAN": 4.4, "HSE06": 2.2, "DD-PBE0": 2.3, "HISS": -0.5, "HSE06, relaxed": 2.2}, "range_in_decades": 4.9, "H's_rate_over_D's": 2.9}, "250 °C": {"prefactor_THz": 640.0, "log10_of_the_rate_per_second": {"r²SCAN": 7.0, "HSE06": 5.5, "DD-PBE0": 5.5, "HISS": 3.6, "HSE06, relaxed": 5.4}, "range_in_decades": 3.5, "H's_rate_over_D's": 2.2}, "400 °C": {"prefactor_THz": 340.0, "log10_of_the_rate_per_second": {"r²SCAN": 8.5, "HSE06": 7.3, "DD-PBE0": 7.3, "HISS": 5.8, "HSE06, relaxed": 7.3}, "range_in_decades": 2.7, "H's_rate_over_D's": 1.9}}}], "notes": ["The search ended while the defect was still finding lower forms, so few of this one's hops were tried."]}, {"charge": "−1", "start": {"hydrogen_is": "H on metal", "hydrogen": [{"nearest_O_Å": 2.351, "its_metals": "In at 1.92 Å (5 O), In at 1.92 Å (5 O), In at 2.10 Å (5 O)", "Bader_charge_e": -0.48}]}, "search": "22 relaxations at neighbouring places, 13 NEBs and 16 saddles", "ionising": "It can give electrons to the conduction band, as it becomes a hydroxyl. In r²SCAN the lowest such way found has its top 1.12 eV over the start. That is only an upper bound, and has no rate, since the band lies well over its true edge at this k-point.", "hops": [{"hop": "H moves among the metals", "saddles_on_the_way": 2, "H_moves_Å": [3.61], "film's_change": {"furthest_move": "O by 0.94 Å", "move_over_0.5_Å": "1 O", "bonds_broken": "1 In–O", "bonds_made": "1 In–O"}, "saddle": {"its_unstable_mode_moves_most": "H", "hydrogen": [{"nearest_O_Å": 2.295, "its_metals": "In at 1.93 Å (5 O), In at 2.04 Å (5 O), In at 2.07 Å (6 O)", "Bader_charge_e": -0.44}], "atoms_within_3.5_Å_of_the_moving_H_xyz": "H 0.00 0.00 0.00; In -1.21 -1.39 0.56; In 1.12 1.47 0.89; In 0.73 0.17 -1.93; O 1.41 -0.40 1.77; O -2.21 0.80 -0.06; O -0.59 -1.61 -1.62; O 0.25 2.48 -0.73; O 2.47 0.53 -0.66; O -0.99 0.81 -2.96; In -1.72 2.33 -1.49; O -0.08 -3.23 0.62; O -0.16 2.63 2.09; In 3.13 -1.11 0.73; O -1.27 -1.65 2.79", "imaginary_wavenumber_cm⁻¹": 83}, "end": {"hydrogen_is": "H on metal", "hydrogen": [{"nearest_O_Å": 2.176, "its_metals": "In at 1.81 Å (5 O), In at 1.91 Å (5 O)", "Bader_charge_e": -0.42}]}, "end_over_the_start_eV": {"r²SCAN": 0.66, "HSE06": 0.7, "DD-PBE0": 0.69, "HISS": 0.83, "HSE06, relaxed": 0.68}, "barrier_eV": {"r²SCAN": 0.86, "HSE06": 0.82, "DD-PBE0": 0.82, "HISS": 0.82, "HSE06, relaxed": 0.81}, "barrier's_range_across_methods": {"eV": 0.05, "percent_of_their_mean": 6}, "zero-point_change_eV": -0.03, "other_saddles_that_slow_it": [{"over_r²SCAN's_highest_eV": {"r²SCAN": -0.09, "HSE06": -0.08, "DD-PBE0": -0.09, "HISS": -0.06}, "imaginary_wavenumber_cm⁻¹": 164, "zero-point_change_eV": -0.06, "prefactor_THz": {"100 °C": 110.0, "250 °C": 80.0, "400 °C": 68.0}}], "rates": {"100 °C": {"prefactor_THz": 170.0, "log10_of_the_rate_per_second": {"r²SCAN": 2.6, "HSE06": 3.2, "DD-PBE0": 3.1, "HISS": 3.0, "HSE06, relaxed": 3.2}, "range_in_decades": 0.7, "H's_rate_over_D's": 1.3}, "250 °C": {"prefactor_THz": 150.0, "log10_of_the_rate_per_second": {"r²SCAN": 5.8, "HSE06": 6.2, "DD-PBE0": 6.2, "HISS": 6.1, "HSE06, relaxed": 6.3}, "range_in_decades": 0.5, "H's_rate_over_D's": 1.2}, "400 °C": {"prefactor_THz": 140.0, "log10_of_the_rate_per_second": {"r²SCAN": 7.5, "HSE06": 7.9, "DD-PBE0": 7.9, "HISS": 7.8, "HSE06, relaxed": 7.9}, "range_in_decades": 0.4, "H's_rate_over_D's": 1.1}}, "notes": ["In HISS there is little or no barrier back, so the end wouldn't last.", "Its rates, and H's over D's (in r²SCAN), count the other saddle given too, while the barrier and the prefactor beside them are those of r²SCAN's highest alone. A height over it is from single points at both saddles, as the search left them, with spin tested only at a narrow gap. Relaxed HSE06 takes HSE06's."]}, {"hop": "H moves among the metals", "saddles_on_the_way": 1, "H_moves_Å": [2.29], "film's_change": {"furthest_move": "O by 1.30 Å", "move_over_0.5_Å": "2 O", "bonds_broken": "2 In–O"}, "saddle": {"its_unstable_mode_moves_most": "H", "hydrogen": [{"nearest_O_Å": 2.212, "its_metals": "In at 1.93 Å (5 O), In at 2.15 Å (6 O), In at 2.17 Å (5 O)", "Bader_charge_e": -0.47}], "atoms_within_3.5_Å_of_the_moving_H_xyz": "H 0.00 0.00 0.00; In -0.98 0.96 -1.36; In 1.67 0.94 0.98; In -1.37 -1.33 1.03; O -1.61 -1.10 -1.04; O 0.36 -0.67 2.11; O 0.58 2.22 -0.45; In 0.93 -1.58 -1.64; O 2.37 -0.68 -0.22; O 0.29 0.00 -2.94; O 0.88 -3.03 -0.06; O -2.32 2.18 -0.27; In 1.99 -1.97 1.65", "imaginary_wavenumber_cm⁻¹": 235}, "end": {"hydrogen_is": "H on metal", "hydrogen": [{"nearest_O_Å": 2.28, "its_metals": "In at 1.84 Å (5 O), In at 2.03 Å (4 O), In at 2.21 Å (5 O)", "Bader_charge_e": -0.47}]}, "end_over_the_start_eV": {"r²SCAN": 0.63, "HSE06": 0.56, "DD-PBE0": 0.56, "HISS": 0.51, "HSE06, relaxed": 0.56}, "barrier_eV": {"r²SCAN": 0.94, "HSE06": 0.92, "DD-PBE0": 0.92, "HISS": 1.03, "HSE06, relaxed": 0.92}, "barrier's_range_across_methods": {"eV": 0.11, "percent_of_their_mean": 12}, "zero-point_change_eV": -0.06, "rates": {"100 °C": {"prefactor_THz": 690.0, "log10_of_the_rate_per_second": {"r²SCAN": 2.1, "HSE06": 2.4, "DD-PBE0": 2.4, "HISS": 0.9, "HSE06, relaxed": 2.4}, "range_in_decades": 1.5, "H's_rate_over_D's": 1.5}, "250 °C": {"prefactor_THz": 560.0, "log10_of_the_rate_per_second": {"r²SCAN": 5.7, "HSE06": 5.9, "DD-PBE0": 5.8, "HISS": 4.8, "HSE06, relaxed": 5.9}, "range_in_decades": 1.1, "H's_rate_over_D's": 1.4}, "400 °C": {"prefactor_THz": 500.0, "log10_of_the_rate_per_second": {"r²SCAN": 7.6, "HSE06": 7.8, "DD-PBE0": 7.8, "HISS": 7.0, "HSE06, relaxed": 7.8}, "range_in_decades": 0.9, "H's_rate_over_D's": 1.3}}}]}], "note_on_the_runs": "A run of rough relaxations has up to four, with the time of all and the steps of the longest.", "run_times": ["rough r²SCAN relaxations of a search, in our DFT code, 11 runs (175 atoms): 92 to 553 s each on 8 vCPUs (AMD EPYC, Intel Xeon).", "rough r²SCAN bands, with their saddles and descents, in our DFT code, 79 runs (175 atoms): 90 to 3,553 s each on 8 vCPUs (AMD EPYC, Intel Xeon).", "rough r²SCAN bands, with their saddles and descents, in our DFT code, 7 runs (175 atoms): 478 to 4,490 s each on 4 vCPUs (AMD EPYC, Intel Xeon).", "rough r²SCAN relaxations of a search, in our DFT code, 4 runs (175 atoms): 364 to 1,118 s each on 4 vCPUs (AMD EPYC, Intel Xeon).", "r²SCAN saddle search and single point, in our DFT code, 6 runs (175 atoms): 213 to 618 s each on 8 vCPUs (AMD EPYC).", "single points in HSE06, DD-PBE0, HISS, with the search for lower states, in our DFT code, 10 runs (175 atoms): 41 to 60 s each on one H100.", "HSE06 saddle search and single point, in our DFT code, 5 runs (175 atoms): 34 to 75 s each on one H100.", "r²SCAN relaxation and single point, in our DFT code, 5 runs (175 atoms): 212 to 687 s each on 8 vCPUs (AMD EPYC, Intel Xeon).", "HSE06 relaxation and single point, in our DFT code, 5 runs (175 atoms): 23 to 33 s each on one H100.", "the whole cell's rough r²SCAN force constants, by finite differences, in our DFT code, 10 runs (175 atoms): 217 to 276 s each on one H100.", "single points in r²SCAN, HSE06, DD-PBE0, HISS, with the search for lower states, in our DFT code, 6 runs (175 atoms): 45 to 103 s each on one H100."]}